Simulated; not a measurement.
{"formula": "Sr2MgIn8", "space_group": "P4/mmm", "property": "electric field gradients and quadrupole couplings", "method": {"name": "r²SCAN", "program": "dft", "known_error": "In our tests on 74 crystals, 83 quadrupole couplings of various elements lay typically 10% from the measured ones, and within 25% four times in five, though small ones can be far off."}, "notes": ["The gradients are for atoms at rest. Vzz is the tensor's principal value of largest size. A coupling is the size of eQVzz/h, for the isotope's tabulated quadrupole moment Q (Stone, IAEA, INDC(NDS)-0833, 2021). A site's number counts its element's sites in the structure's order.", "Spin–orbit coupling is left out, which can move the gradients at and beside In. In our tests it moved some heavy elements' by next to nothing, and Bi's in Bi₂Se₃ by over half."], "caution": "Some of these results are doubtful; see the notes after them.", "structure": {"cell": {"a": 4.974, "c": 12.362}, "sites": [["Sr", "2g", 0, 0, 0.3127], ["Mg", "1a", 0, 0, 0], ["In", "2e", 0, 0.5, 0.5], ["In", "2h", 0.5, 0.5, 0.3009], ["In", "4i", 0, 0.5, 0.1294]], "relaxed_in": "r²SCAN", "starting_structure": "a calculated one from the Alexandria database"}, "values": {"sites": {"Sr": {"Vzz_1e21_V_per_m2": -0.87, "asymmetry": 0.0, "isotope": "87Sr", "quadrupole_coupling_size_MHz": 6.42, "highest_NQR_line_MHz": 1.07}, "Mg": {"Vzz_1e21_V_per_m2": -0.35, "asymmetry": 0.0, "isotope": "25Mg", "quadrupole_coupling_size_MHz": 1.71, "highest_NQR_line_MHz": 0.512}, "In1": {"Vzz_1e21_V_per_m2": 7.52, "asymmetry": 0.9, "Vzz_axis": "at right angles to c", "isotope": "115In", "quadrupole_coupling_size_MHz": 140, "highest_NQR_line_MHz": 21.8}, "In2": {"Vzz_1e21_V_per_m2": 7.36, "asymmetry": 0.0, "Vzz_axis": "along c", "isotope": "115In", "quadrupole_coupling_size_MHz": 137, "highest_NQR_line_MHz": 22.9}, "In3": {"Vzz_1e21_V_per_m2": 9.33, "asymmetry": 0.21, "Vzz_axis": "at right angles to c", "isotope": "115In", "quadrupole_coupling_size_MHz": 174, "highest_NQR_line_MHz": 28.9}}}, "ground_state": {"method": "r²SCAN", "program": "dft", "energy_above_hull_meV_per_atom": 93, "magnetic_order": "none"}, "notes_on_the_results": {"notes": ["By Löwdin's projections, In1's p orbital along the axis of Vzz holds 0.50 electrons, and the two across it 0.64 each on average; In2's p orbital along the axis of Vzz holds 0.55 electrons, and the two across it 0.66 each on average; In3's p orbital along the axis of Vzz holds 0.55 electrons, and the two across it 0.76 each on average. These counts move charge from anions to cations, so they compare only between sites with like neighbours, and to about 0.03 electron. In our tests such counts followed large changes of a gradient, but not always those of about 10%.", "At Sr and Mg, a coarser mesh of k-points may change the gradient by up to a quarter, or by 0.04 × 10²¹ V/m² where it is small.", "Where the asymmetry is near 1, Vzz's sign and axis say little."]}, "run_times": {"this_property": ["r²SCAN single point with electric field gradients (11 atoms, 600 k-points): 8 s on 16 vCPUs (AMD EPYC).", "r²SCAN single point with electric field gradients (11 atoms, 294 k-points): 19 s on 4 vCPUs (AMD EPYC).", "r²SCAN single point (11 atoms, 294 k-points): 29 s on 4 vCPUs (AMD EPYC).", "Together these used 5.3 vCPU-minutes."]}}